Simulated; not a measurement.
{"formula": "Cs2Sr(CO3)2", "space_group": "R-3m", "property": "Bader charges", "method": {"name": "r²SCAN, with Bader's analysis of the density", "program": "our DFT code", "known_error": "In our tests on over 100 crystals, our DFT code's and VASP's mean charges of an element differed by 0.01 e in the median, and by about 0.3 e at most, in perchlorates, where our DFT code's match a calculation with all the electrons."}, "notes": ["A Bader charge is not an oxidation state: in a salt it's usually smaller, and in an alloy it also counts how the atoms share the space.", "Our own script averages the atoms' charges, and gives any maximum of the density on a bond between two like atoms of a non-metal or metalloid to those atoms.", "The remaining notes are on the crystal's structure and ground state.", "The gap in r²SCAN is typically 20 to 30% too narrow, by our tests."], "values": {"mean_charges_e": {"Cs": 0.87, "Sr": 1.7, "C": 2.34, "O": -1.35}, "mean_basin_volumes_Å3": {"Cs": 32.9, "Sr": 17.3, "C": 3.5, "O": 16.9}}, "structure": {"cell": {"a": 5.779, "c": 19.877}, "sites": [["Cs", "6c", 0, 0, 0.213], ["Sr", "3a", 0, 0, 0], ["C", "6c", 0, 0, 0.4048], ["O", "18h", 0.129, 0.871, 0.5949]], "relaxed_in": "r²SCAN", "starting_structure": "a calculated one, made by putting other elements into a structure from the Materials Project or the Crystallography Open Database and relaxing it with the learned potential PET-OMat"}, "ground_state": {"method": "r²SCAN", "program": "our DFT code", "energy_above_hull_meV_per_atom": 13, "magnetic_order": "none"}, "run_times": {"this_property": ["Our DFT code, r²SCAN single point with Bader charges (11 atoms, 245 k-points): 12 s on 4 vCPUs (Intel Xeon)."]}}